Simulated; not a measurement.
{"formula": "BaP3", "space_group": "C2/m", "property": "point defect", "of": {"defect": "As on P's site", "site": ["P", "8j", 0.0839, 0.2669, 0.7095]}, "method": {"name": "HSE06 supercell at one k-point, with the atoms held where r²SCAN+rVV10 left them after a search in PBEsol, and corrected for its size", "program": "VASP 6.6.1, with our DFT code for the band gap and the permittivities, and pydefect 0.10.1 for the correction", "known_error": "This sort of defect wasn't checked systematically, but donors' levels deeper than 0.1 eV were 0.3 eV from measured ones on average, and anion vacancies' 0.5 eV."}, "notes": ["Charges from +2 to −2 were calculated, in a supercell of 48 atoms whose images lie 9.5 Å apart. There, at one mean-value k-point, away from Γ, VASP relaxed 14 defect structures with PBEsol, and then, with r²SCAN+rVV10, the best at each charge that the defect held. A relaxation stops, often at its first step in the second functional, once it is predicted to gain under 4 meV more in the first or 8 meV in the second, and that gain is counted. One that runs out of steps may have up to 50 meV left. The size correction (after Kumagai and Oba) uses a static permittivity of 12.2 to 15.1 by axis. Of two sites it is on the one that is lowest at a charge of 0, by 0.14 eV in PBEsol. Its other charges were started only there, and on another site its levels may differ.", "An electron that might trap itself beside it wasn't sought. Only the nearest neighbours are listed, so longer bonds may be left out."], "caution": "The crystal's structure or ground state is in some doubt; see the notes after the results.", "structure": {"cell": {"a": 11.673, "b": 7.664, "c": 4.764, "beta": 112.63}, "sites": [["Ba", "4i", 0.1729, 0, 0.3139], ["P", "4i", 0.4079, 0, 0.0194], ["P", "8j", 0.0839, 0.2669, 0.7095]], "relaxed_in": "r²SCAN+rVV10", "starting_structure": "a calculated one from the Materials Project"}, "values": {"host_band_gap_eV": 1.17, "stable_charges": [0], "transition_levels": []}, "ground_state": {"method": "r²SCAN+rVV10", "program": "our DFT code", "energy_above_hull_meV_per_atom": 0, "magnetic_order": "none"}, "notes_on_the_results": {"notes": ["VASP then ran HSE06 on two of the defect's structures and on the perfect cell, with the atoms held. Those are the states that were stable in r²SCAN or might become so, and the hybrid hasn't tested any other charge. The valence-band top is the perfect cell's highest level, moved by r²SCAN's step from its k-point to the true top, and the gap of 1.2 eV is HSE06's by our DFT code.", "The defect is neutral at every Fermi level, with no level found in the gap. No positive state was found to be stable in the gap (though the crossing (+1/0) lies only 0.12 eV inside the valence band). No negative state was found to be stable in the gap.", "Counting from the valence-band top, the study from r²SCAN+rVV10's energies, in the same gap, has no level in the gap.", "At a charge of 0, it has 2 P at 2.32 Å, where P had 2 P at 2.19 Å.", "The remaining notes are on the crystal's structure and ground state.", "At its size, the gap in r²SCAN+rVV10 is typically 20 to 40% too narrow, by our tests, and can be under half the real one."]}, "run_times": {"this_property": ["Our DFT code, r²SCAN single point, 2 runs (8 atoms): 3 s (45 k-points) and 5 s (192 k-points) on 4 vCPUs (AMD EPYC).", "Our DFT code, r²SCAN single point with band energies (8 atoms, 120 k-points, bands at 188 k-points): 5 s on 16 vCPUs (AMD EPYC).", "Our DFT code, r²SCAN single point with band energies, 4 runs (8 atoms): from 4 s (120 k-points, bands at 17 k-points) to 5 s (96 k-points, bands at 4 k-points) on 4 vCPUs (AMD EPYC), summing to 19 s.", "Our DFT code, HSE06 single point with band energies (8 atoms, 90 k-points, bands at 4 k-points): 1.9 min on 16 vCPUs (Intel Xeon).", "Our DFT code, r²SCAN DFPT Γ-point phonons, permittivity and Born charges with their ground state (8 atoms, 120 k-points, further k-points of its own for the field's response): 40 s on 16 vCPUs (Intel Xeon).", "pydefect, finite-size charge corrections, 15 runs: 2 to 3 s each on 4 vCPUs, summing to 36 s.", "Its runs, timed or not, include those on the perfect crystal, and the semilocal search for the defect's structures."]}}